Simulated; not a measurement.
{"formula": "Hg(OH)F", "space_group": "P2_12_12_1", "property": "surface energy and band edges", "of": {"face": "(0 0 1)", "termination": "OHF, with Hg at 0.20 Å beneath it as cut"}, "method": {"name": "r²SCAN on a slab, with HSE06 for the band edges that are marked so", "program": "dft", "known_error": "In our tests on ten faces, ionisation energies were on average 0.4 eV off in HSE06 and 0.8 in r²SCAN, and up to 1.1 and 1.7 too low (MgO), and seven faces' affinities 0.3 and 0.4 eV off on average, and up to 0.9 and 1.2; the surface energy is untested."}, "notes": ["The cut breaks 6.8 Hg–F (2.51 Å) and 6.8 Hg–O (2.11 Å) bonds per nm², for the two new faces together.", "The slab is bare and stoichiometric. A learned potential (PET-OMat) chose its cut and starting positions, from which r²SCAN relaxed it, with its middle held. A reconstruction may have been missed.", "The values leave out spin–orbit coupling.", "The remaining notes are on the crystal's structure and ground state.", "The gap in r²SCAN is typically 20 to 30% too narrow, by our tests."], "values": {"surface_energy_J_per_m2": 0.46, "ionisation_energy_eV": 6.53, "electron_affinity_eV": 4.81, "ionisation_energy_hse06_eV": 7.2, "electron_affinity_hse06_eV": 4.37, "gap_at_face_eV": 1.72, "tensile_surface_stress_averaged_over_directions_N_per_m": 0.8, "outer_atoms_move_out_from_slab_middle_A": {"O": -0.13, "F": 0.07, "H": -0.02}}, "structure": {"cell": {"a": 4.945, "b": 5.969, "c": 6.921}, "sites": [["Hg", "4a", 0.2463, 0.0039, 0.1386], ["O", "4a", 0.0361, 0.9023, 0.3891], ["H", "4a", 0.1397, 0.4893, 0.1081], ["F", "4a", 0.0957, 0.392, 0.6109]], "relaxed_in": "r²SCAN", "starting_structure": "a measured one from the Crystallography Open Database", "slab": {"atoms": 48, "thickness_A": 20.8, "surface_cell": {"a": 4.95, "b": 5.97, "gamma": 90.0}}}, "ground_state": {"method": "r²SCAN", "program": "dft", "energy_above_hull_meV_per_atom": 0, "magnetic_order": "none"}, "notes_on_the_results": {"notes": ["Another cut of this face gives 0.48 J/m²."]}, "run_times": {"this_property": ["The learned potential PET-OMat, first guess at the structure, which DFT may not use (16 atoms): 11 s on 4 vCPUs (AMD EPYC).", "The learned potential PET-OMat, screening and relaxations of candidate slabs, 3 runs (at most 128 atoms): from 2.1 min (1 face) to 11 min (13 faces) on 16 vCPUs, summing to 15 min.", "r²SCAN relaxation in a fixed cell, 10 runs (cell with vacuum): from 26 s (32 atoms, 12 k-points, 9 steps) to 64 s (80 atoms, 9 k-points, 9 steps) on 16 vCPUs, summing to 7.6 min.", "r²SCAN single point, 9 runs: from 8 s (16 atoms, 75 k-points) to 50 s (48 atoms, 6 k-points, cell with vacuum) on 4 vCPUs (Intel Xeon), summing to 3.4 min.", "r²SCAN single point, 9 runs (cell with vacuum): from 11 s (32 atoms, 20 k-points) to 47 s (80 atoms, 12 k-points) on 16 vCPUs, summing to 4.1 min.", "r²SCAN single point with band energies, 5 runs (cell with vacuum): from 36 s (48 atoms, 20 k-points, bands at 28 k-points) to 2.0 min (80 atoms, 12 k-points, bands at 22 k-points) on 16 vCPUs (Intel Xeon), summing to 6.5 min.", "r²SCAN single point with band energies, 2 runs (16 atoms, 54 k-points, bands at 1 k-point): 12 s each on 4 vCPUs (Intel Xeon).", "HSE06 single point with band energies (16 atoms, 54 k-points, bands at 3 k-points): 21 s on 16 vCPUs (Intel Xeon).", "HSE06 single point, 5 runs (cell with vacuum): from 33 s (32 atoms, 9 k-points) to 1.9 min (48 atoms, 6 k-points) on 16 vCPUs (Intel Xeon), summing to 5.7 min.", "Together these used 11 vCPU-hours.", "These runs were for 5 cuts of its faces together."]}}